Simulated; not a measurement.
{"formula": "Sb4Se3S3", "space_group": "Pmc2_1", "property": "point defect", "of": {"defect": "Ho on Sb's site", "site": ["Sb", "2b", 0.5, 0.4212, 0.9395]}, "method": {"name": "r²SCAN+rVV10 supercell at one k-point, searched from several starting structures in PBEsol, corrected for its size, and set against HSE06's band edges, with the 4f electrons of Ho held in the core, as many as Ho³⁺ has", "program": "VASP 6.6.1, with our DFT code for the band edges and the permittivity, and pydefect 0.10.1 for the correction", "known_error": "This sort of defect wasn't checked systematically, but donors' levels deeper than 0.1 eV were 0.4 eV from measured ones on average, and anion vacancies' 0.6 eV; any level at which the 4f shell of Ho gains or loses an electron is missing, and so is any charge that needs one; formation energies were 0.5 eV off for Schottky and Frenkel pairs, nearly all in halides, and a like calculation of neutral oxygen vacancies was 0.8 eV off."}, "notes": ["Charges from +2 to −2 were calculated, in a supercell of 60 atoms whose images lie 11.4 Å apart. There, at one mean-value k-point, away from Γ, VASP relaxed 19 defect structures with PBEsol, and then, with r²SCAN+rVV10, the best at each charge that the defect held. A relaxation stops, often at its first step in the second functional, once it is predicted to gain under 4 meV more in the first or 8 meV in the second, and that gain is counted. One that runs out of steps may have up to 50 meV left. The size correction (after Kumagai and Oba) uses a static permittivity of 12 to 130 by axis. Of three sites it is on the one that is lowest at a charge of 0, by 0.11 and 0.23 eV in PBEsol. Its other charges were started only there, and on another site its levels may differ. Of the four sites that Sb has, only three were calculated.", "An electron that might trap itself beside it wasn't sought. This Ho has no valence electron left to give once the defect's charge is 0, so at +2 the further holes are on the host's atoms. Only the nearest neighbours are listed, so longer bonds may be left out.", "The remaining notes are on the crystal's structure and ground state.", "Without spin–orbit coupling, a narrow gap in r²SCAN+rVV10 of a compound of Sb, Te, Hg or Tl can be too wide as well as too narrow."], "caution": "Some of these results are doubtful; see the notes after them.", "structure": {"cell": {"a": 3.913, "b": 11.407, "c": 11.611}, "sites": [["Sb", "2a", 0, 0.0885, 0], ["Sb", "2a", 0, 0.2937, 0.3222], ["Sb", "2b", 0.5, 0.2098, 0.6225], ["Sb", "2b", 0.5, 0.4212, 0.9395], ["Se", "2a", 0, 0.049, 0.6869], ["Se", "2a", 0, 0.3815, 0.5285], ["Se", "2b", 0.5, 0.1233, 0.4152], ["S", "2a", 0, 0.3099, 0.8472], ["S", "2b", 0.5, 0.1968, 0.0932], ["S", "2b", 0.5, 0.4454, 0.2651]], "relaxed_in": "r²SCAN+rVV10", "starting_structure": "a calculated one from the Materials Project"}, "values": {"stable_charges": null, "transition_levels": null, "formation_energy_with_fermi_level_at_valence_band_top_eV": null, "formation_energy_with_fermi_level_in_mid_gap_eV": null}, "ground_state": {"method": "r²SCAN+rVV10", "program": "our DFT code", "energy_above_hull_meV_per_atom": 7, "magnetic_order": "none"}, "notes_on_the_results": {"notes": ["The band edges are HSE06's, by our DFT code, 1.5 eV apart. Aligned by the mean electrostatic potential, HSE06's valence-band top lies 0.21 eV below r²SCAN+rVV10's, and its conduction-band bottom 0.15 eV above r²SCAN+rVV10's, whose gap is 1.13 eV with the supercell's settings. These values leave out spin–orbit coupling, which narrows the ground state's gap by 0.05 eV. Unless it is said below, a deep level stays put while those edges move, so its depth changes by that edge's shift.", "The defect's levels aren't settled, since at a charge of −2 the whole cell rearranged. Started from the same rearrangement, the perfect supercell gains nothing that matters in PBEsol, so the rearrangement is the defect's own, and reaches too far for this cell.", "The study goes on without counting those runs of the defect, so none of the numbers below is settled. That leaves no calculated state at a charge of −2, though one there may be stable. It may lie far lower, so any formation energy below may be far too high, and any charge beyond those that were calculated is a guess. As the Fermi level rises through the gap, the defect's charge goes from +2 to 0. (+2/0) lies 0.35 eV above the valence-band top and 1.14 eV below the conduction-band bottom. It takes more than one electron at once, and there the charge +1 lies at most 0.35 eV higher (which is what a free hole adds to the charge of 0), so the size of any negative U isn't known.", "At a charge of 0, it has 4 S at 2.73 to 2.82 Å and 2 Se at 2.94 Å, where Sb had 4 S at 2.53 to 3.12 Å and 2 Se at 3.16 Å, and lies 0.4 Å off the site. At a charge of +2, it has 5 S at 2.69 to 2.92 Å and 2 Se at 2.86 to 3.01 Å, where Sb had 4 S at 2.53 to 3.12 Å and 2 Se at 3.16 Å, and lies 0.7 Å off the site, and one S atom has moved 1.0 Å off its site, and two S have formed a bond of 2.06 Å.", "Formation energy, not settled: 0.48 eV with the Fermi level in mid-gap (−0.22 eV at the valence-band top and 0.48 eV at the conduction-band bottom), under the conditions of growth that favour the defect most, with chemical potentials, counted from the elements at 0 K, of −5.29 eV for Ho and 0.00 eV for Sb, in equilibrium with solid Sb₂S₃ from the Materials Project and solid Ho₂S₃ from the Materials Project. Where the energy is below zero, the defect would form until it had moved the Fermi level. These energies put the crystal 7 meV per atom above its competing phases of other formulas, which is within the functional's error, so it is taken as level with them, which narrows the chemical potentials' range or fixes them.", "At a charge of −2 at least one starting structure didn't settle, or rearranged the whole cell, and is left out. The 4f electrons of Ho are held in the core, so any band edge, level or trapping that they would bring is left out.", "These further numbers aren't settled. A state at a charge of −2 isn't counted, since the whole cell rearranged. If it is counted, then by r²SCAN+rVV10's own states, at +2, 0 and −2, (0/−2) lies 0.29 eV below the conduction-band bottom."]}, "run_times": {"this_property": ["Our DFT code, r²SCAN single point, 2 runs (20 atoms): 11 s (20 k-points) and 1.7 min (90 k-points) on 4 vCPUs.", "Our DFT code, r²SCAN single point with band energies, 3 runs (20 atoms): from 8 s (48 k-points, bands at 4 k-points) to 37 s (20 k-points, bands at 60 k-points) on 16 vCPUs, summing to 73 s.", "Our DFT code, r²SCAN single point with band energies (20 atoms, 20 k-points, bands at 13 k-points): 23 s on 4 vCPUs (AMD EPYC 9R45).", "Our DFT code, HSE06 single point with band energies (20 atoms, 32 k-points, bands at 2 k-points): 2.9 min on 32 vCPUs (AMD EPYC).", "Our DFT code, r²SCAN DFPT Γ-point phonons, permittivity and Born charges with their ground state (20 atoms, 40 k-points, 160-point k-mesh for the density and further k-points of its own for the field's response): 13 s on one H100 GPU.", "Our DFT code, r²SCAN DFPT Γ-point phonons with their ground state (20 atoms, 162 k-points): 4.8 min on 16 vCPUs (AMD EPYC).", "pydefect, finite-size charge corrections, 17 runs: 2 to 5 s each on 4 vCPUs, summing to 46 s.", "Its runs, timed or not, include those on the perfect crystal, and any on an element, but not those behind its hull of competing phases."]}}